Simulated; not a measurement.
{"formula": "K2IrCl5·H2O", "space_group": "Pnma", "property": "refractive index and optical absorption", "method": {"name": "r²SCAN by independent particles, moved to HSE06's gap, without excitons, local fields, phonons or spin–orbit coupling", "program": "dft", "known_error": "In our tests on 54 crystals with direct gaps over 1.2 eV, it missed the refractive index measured below the gap by 3% on average, while Abbe numbers were about a quarter too high, and absorption near the edge was often only half the measured."}, "notes": ["If p, d or f levels of Ir form a band edge, spin–orbit coupling mixes them, which can brighten a weak or forbidden transition, though not one that parity forbids, and can shrink the spread between polarisations.", "If this gap lies between the filled and the empty d levels of Ir, excitations within that shell can absorb light far below it.", "The onsets share the error of HSE06's gap. We have no test on such crystals, and in our tests on nine compounds of Pd, Pt or Ir without moments, none an oxide, fluoride or chloride, HSE06 missed the measured gap by 0.3 eV on average, either way.", "The remaining notes are on the crystal's structure and ground state.", "In our tests on compounds of Rh, Ir, Pd, Pt or Au with oxygen or a halogen, the gap in r²SCAN was typically 30 to 50% narrower than HSE06's, which may itself be too wide.", "With spin–orbit coupling a gap in r²SCAN is usually too narrow, so it needn't be nearer the real one than the gap without."], "caution": "Some of these results are doubtful; see the notes after them.", "values": {"refractive_index_at_long_wavelengths": 1.75, "electronic_permittivity": 3.06, "refractive_index_at_589_nm": 1.78, "refractive_index_at_589_nm_by_polarisation": {"along a": 1.74, "along b": 1.81, "along c": 1.79}, "birefringence_at_long_wavelengths": 0.061, "birefringence_at_589_nm": 0.067, "abbe_number": 34, "onset_of_direct_absorption_at_1_per_μm_eV": 3.87, "onset_above_band_gap_eV": 0.45, "onset_of_direct_absorption_at_10_per_μm_eV": 5.78, "direct_absorption_at_589_nm_per_μm": 0, "efficiency_of_an_ideal_solar_cell_0.5_μm_thick_by_direct_absorption_percent": 0.3}, "structure": {"cell": {"a": 13.592, "b": 9.084, "c": 7.57}, "sites": [["K", "8d", 0.1546, 0.0019, 0.1203], ["Ir", "4c", 0.3966, 0.25, 0.1971], ["O", "4c", 0.028, 0.25, 0.4439], ["H", "8d", 0.0383, 0.1634, 0.5191], ["Cl", "4c", 0.2529, 0.25, 0.3647], ["Cl", "4c", 0.3055, 0.25, 0.9304], ["Cl", "4c", 0.4908, 0.25, 0.4589], ["Cl", "8d", 0.101, 0.0094, 0.6998]], "relaxed_in": "r²SCAN", "starting_structure": "a calculated one from the Materials Project"}, "ground_state": {"method": "r²SCAN", "program": "dft", "energy_above_hull_meV_per_atom": 0, "magnetic_order": "none"}, "notes_on_the_results": {"notes": ["Every transition is moved up by 1.21 eV, which makes the least direct gap 3.42 eV, as in HSE06. That is also its band gap.", "The transition across r²SCAN's least direct gap, at Γ, is forbidden or nearly so: its Kane energy 2|p|²/m is under 0.01 eV. The first transition at that point whose mean Kane energy is 1 eV or more lies 2.52 eV higher.", "Direct absorption that is under 1 per μm, but can still matter in a thick piece, begins at the least direct gap of 3.42 eV.", "Some polarisation reaches 1 per μm at 3.80 eV, and at 3.99 eV all of them do, a spread of 0.18 eV. By axis, it is first reached at 3.99 eV along a, 3.88 eV along b and 3.80 eV along c.", "Up to 10 eV, the mean ε₂, smoothed by 0.1 eV, has peaks of 0.26 at 4.4 eV, 3.0 at 6.2 eV and 2.9 at 7.6 eV.", "Spin–orbit coupling, which is left out, narrows the least direct gap by 0.18 eV, and may move the onsets by as much.", "The remaining notes are on the crystal's structure and ground state.", "The ground state's band edges weren't searched for again with spin–orbit coupling, so its gap with that may be too wide."]}, "run_times": {"this_property": ["HSE06 single point with band energies (44 atoms, 8 k-points, bands at 5 k-points): 36 s on 32 vCPUs (AMD EPYC).", "r²SCAN single point with independent-particle optics (44 atoms, 16 k-points, 352 bands, k·p interpolation between the k-points): 3.9 min on 4 vCPUs (AMD EPYC).", "r²SCAN single point with independent-particle optics (44 atoms, 16 k-points, 1 k-point for the optics, 91 empty bands): 30 s on 16 vCPUs (AMD EPYC).", "Together these used 43 vCPU-minutes."]}}